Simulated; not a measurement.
{"subject": "A step of wet etching: the Ge–Si bond of Ge(GeH₃)₂(OH)–SiH₃, attacked in water by water, with 3 further water molecules", "context": "The cluster is a free molecule that stands for one site of SiGe, with no lattice to hold it. The etchant is met in rinses and every aqueous bath. Clusters and etchants are crossed systematically, so this needn't be a workable etch, and one step's rate isn't a film's etch rate.", "cluster_smiles": "[OH][Ge:1]([GeH3])([GeH3])[SiH3:2]", "etchant_smiles": "[OH2:3]", "numbered_atoms": "1 is the centre, 2 leaves it, and 3 or an atom like it attacks. Protons on N, O, S and halogens are free to move, so the names are of the starting forms.", "total_charge": 0, "method": {"search": "A learned potential (OrbMol-v2), with a correction for the solvent that we fitted to DFT, searched at random for the complexes, intermediates and saddles, with protons passing directly or by way of the other molecules. It kept only paths on which the named etchant breaks the named bond, though a water may bind the centre too, and which leave the cluster's other bonds whole. So an attack by another of the molecules, on another bond or on a capping group may be faster. Most of that search ran on a quicker network that we taught to copy the potential, which then refined the lowest. All structures are closed shells, so no path by way of radicals, or of the solid's own electrons and holes, was searched.", "structures_and_vibrations": "B3LYP-D4 in PySCF, in a C-PCM continuum of water with SMD's radii (but at least 2 Å for metals), then converged the lowest candidates, followed each saddle downhill to both its ends by relaxations in short steps, and gave the vibrations, by differences of its forces. Its basis is def2-SVP on H to F, and def2-TZVP on heavier atoms without the main groups' f functions, with diffuse functions on N, chalcogens and halogens. Every structure, vibration and energy here is from DFT or beyond. ", "energies": "Final energies are single points by PySCF, in the def2-TZVPD basis with density fitting, in SMD's continuum of water at 25 °C, with SMD18's radii for Br and I and at least 2 Å for each metal. Elements past Kr have def2's scalar-relativistic core potentials, and there is no other relativity, no spin–orbit coupling and no counterpoise correction. The second continuum is C-PCM, with 1.2 times the van der Waals radii (1.32 Å for H, and at least 2.4 Å for metals) and no surface tensions. The values in a vacuum are on the same structures. There most ions with two or more negative charges don't bind their last electrons, which only the basis holds in. CCSD(T) is a composite estimate of its basis limit in a vacuum, with ωB97M-V's solvation energy added: Hartree–Fock in quadruple zeta, MP2's correlation extrapolated from triple and quadruple zeta (both by PySCF), and Psi4's DLPNO-CCSD(T) less its local MP2 in triple zeta, with its normal cut-offs, but for a tight one on pairs and looser ones on triples. The bases are jun-cc-pV(n+d)Z for H, B to F and Al to Cl, cc-pwCVnZ for the d block, and aug-cc-pwCVnZ less its highest diffuse shell for the heavier p block, with core potentials from Cu on. The d block's outer cores and the heavier p block's d shells are correlated, and other cores are frozen. On 14 small reactions of ours, the local approximation was 0.014 eV (0.6% of their mean size) from canonical CCSD(T) on average, and at most 0.04 eV (3%), and bound every complex a little too weakly.", "charges_and_bond_orders": "Charges, Wiberg's bond orders (both in intrinsic atomic orbitals) and frontier levels are ωB97M-V's in SMD. Atoms are numbered by their lines in that point's own structure, and angles are in degrees.", "free_energies": "A free energy adds to each method's energy the zero-point and thermal terms of a rigid rotor and harmonic oscillator, with Grimme's free-rotor entropy for soft modes, at 1 mol/L. Each state is the lowest arrangement that was found for it, with no symmetry number or entropy of conformers, so values are for one bond. Changes of conformer and of hydrogen bonds, the moves of protons away from an intermediate's centre or within the reactants' and products' complexes, and a metal's uptake of water are all taken to be fast.", "barriers_and_rates": "The barrier is the largest rise in free energy along the path, from the separate reactants, their complex, or any intermediate that is reached before that rise's top. B3LYP-D4, with estimated thermal terms, judges which minima off the path are so reached. But where such a minimum seemed deep enough to raise the barrier, and its way in lay within about 30 kJ/mol of that top, ωB97M-V at 25 °C settles it for all methods. Every method's barrier is along the path that is lowest by ωB97M-V, which needn't be its own lowest. Rates are Eyring's, with no tunnelling or recrossing. The continuum is that of pure water at 25 °C at every temperature, which is a rough stand-in for a hot or concentrated bath, and its own entropy is counted in the energy. Bringing molecules together costs a gas's entropy here, so a barrier from the separate reactants probably grows too fast with temperature, by roughly 15 kJ/mol in 100 K, and these rates give no reliable activation energy."}, "known_errors": "These calculations missed their check against measurements, in every method. On 31 measured rates of molecules in water, ωB97M-V's barriers are 13 kJ/mol (17%) off on average, which is over a hundredfold in rate. It orders 49 of 53 clearly different pairs of molecules' rates rightly, but its differences are about as far off as the measured ones are large. Against 19 etch rates of Si, Ge and their compounds, each taken as one site's barrier, it's 27 kJ/mol (30%) off, and orders only 16 of 21 clear pairs rightly, so it doesn't predict selectivities. Its 22 activation energies are 30 kJ/mol (51%) too low on average. No molecule tested an oxidation, fluoride's attack on Si, or any bond of Si or Ge but Si–O, and nothing tested HfO₂, ZrO₂, a low-k film or any III–V compound but AlN. For bonds of Ge, ωB97M-V rightly makes SiGe slower than Si in TMAH, but with a barrier 40 kJ/mol (46%) too high. That of Ge in H₂O₂ is 57 (83%) too high, which wrongly makes it slower than Si there, though it really etches far faster. In our own tests, three new searches in place of the one, with an earlier and less thorough way of following them up, moved 102 barriers by 4 kJ/mol (6%) on average, 13 of them by over 10, and by at most 26. Converging and vibrating the structures again in a triple-zeta basis on every atom moved 21 smaller cases' barriers by 1.2 kJ/mol (1.4%) on average, and by at most 4. The forces leave out the grid's response. Adding it, on a finer grid, moved 34 structures' free energies by 0.3 kJ/mol on average (0.4% of a typical barrier), and by at most 3.", "separate_reactants": {"about": "The zero of every level is the cluster alone at 1 mol/L, and the etchant together with its waters at 13.8 mol/L, which is pure water's 55.3 shared among such clusters, each in the continuum.", "cluster": {"centre": "Ge2", "centre's_charge": 0.42, "centre's_neighbours": [{"atoms": "Ge2–Si3", "group": "SiH₃, which leaves", "length_ang": 2.396, "bond_order": 0.97, "charge": 0.44}, {"atoms": "Ge2–O1", "group": "OH", "length_ang": 1.852, "bond_order": 0.73, "charge": -0.89, "hydrogen_bonds_accepted": 0, "angle_from_the_leaving_atom": 102}, {"atoms": "Ge2–Ge4", "group": "GeH₃", "length_ang": 2.449, "bond_order": 0.95, "charge": 0.26, "angle_from_the_leaving_atom": 114}, {"atoms": "Ge2–Ge5", "group": "GeH₃", "length_ang": 2.449, "bond_order": 0.95, "charge": 0.26, "angle_from_the_leaving_atom": 114}], "highest_filled_eV": -8.984, "lowest_empty_eV": 0.911}, "etchant_with_its_waters": {"molecules": "4 H₂O", "highest_filled_eV": -11.552}}, "mechanism": "direct: no adduct of the new group was found to lie on the path", "lowest_path_found": [{"point": "the reactants' complex", "molecules": "Ge₃SiH₁₀O + 4 H₂O", "free_energy_at_25_C_kJ_per_mol": {"ωB97M-V": 15.6, "PBE0-D3(BJ)": 10.5, "r²SCAN-D4": 12.0, "LC-ωPBE-D3(BJ)": 14.2, "ωB97M-V in C-PCM": 19.9}, "energy_without_thermal_terms_by_ωB97M-V_kJ_per_mol": -35.2, "centre": "Ge2", "centre's_charge": 0.4, "centre's_neighbours": [{"atoms": "Ge2–Si5", "group": "SiH₃, which leaves", "length_ang": 2.396, "bond_order": 0.97, "charge": 0.44}, {"atoms": "Ge2–O1", "group": "OH", "length_ang": 1.85, "bond_order": 0.73, "charge": -0.85, "hydrogen_bonds_accepted": 1, "angle_from_the_leaving_atom": 102}, {"atoms": "Ge2–Ge3", "group": "GeH₃", "length_ang": 2.451, "bond_order": 0.95, "charge": 0.25, "angle_from_the_leaving_atom": 113}, {"atoms": "Ge2–Ge4", "group": "GeH₃", "length_ang": 2.447, "bond_order": 0.96, "charge": 0.27, "angle_from_the_leaving_atom": 114}]}, {"point": "saddle 1", "what": "Between the two ends of its descents, Ge2–O6 forms, Ge2–Si5 breaks and H20 moves from O6 to Si5.", "unstable_mode_per_cm": "91i", "that_mode_mostly_changes": ["Ge2–Si5", "Si5–H20"], "free_energy_at_25_C_kJ_per_mol": {"ωB97M-V": 167.1, "PBE0-D3(BJ)": 162.0, "r²SCAN-D4": 162.8, "LC-ωPBE-D3(BJ)": 177.2, "ωB97M-V in C-PCM": 174.5}, "energy_without_thermal_terms_by_ωB97M-V_kJ_per_mol": 122.3, "centre": "Ge2", "centre's_charge": 0.81, "centre's_neighbours": [{"atoms": "Ge2–Si5", "group": "SiH₃, which leaves", "length_ang": 3.328, "bond_order": 0.21, "charge": -0.23}, {"atoms": "Ge2–O1", "group": "OH", "length_ang": 1.849, "bond_order": 0.7, "charge": -0.84, "hydrogen_bonds_accepted": 1, "angle_from_the_leaving_atom": 164}, {"atoms": "Ge2–Ge3", "group": "GeH₃", "length_ang": 2.44, "bond_order": 0.95, "charge": 0.29, "angle_from_the_leaving_atom": 79}, {"atoms": "Ge2–Ge4", "group": "GeH₃", "length_ang": 2.444, "bond_order": 0.94, "charge": 0.31, "angle_from_the_leaving_atom": 82}, {"atoms": "Ge2–O6", "group": "OH₂", "length_ang": 1.959, "bond_order": 0.51, "charge": -0.68, "hydrogen_bonds_accepted": 0, "angle_from_the_leaving_atom": 72}], "other_changing_bonds": [{"atoms": "Si5–H20", "length_ang": 2.414, "bond_order": 0.11}]}, {"point": "the products' complex", "molecules": "Ge₃H₈O₂ + SiH₄ + 3 H₂O", "free_energy_at_25_C_kJ_per_mol": {"ωB97M-V": -2.7, "PBE0-D3(BJ)": 13.0, "r²SCAN-D4": 3.8, "LC-ωPBE-D3(BJ)": 2.4, "ωB97M-V in C-PCM": 9.4}, "energy_without_thermal_terms_by_ωB97M-V_kJ_per_mol": -40.3, "centre": "Ge2", "centre's_charge": 0.9, "centre's_neighbours": [{"atoms": "Ge2–Si5", "group": "SiH₄, which leaves", "length_ang": 4.415, "bond_order": 0, "charge": 0.56}, {"atoms": "Ge2–O1", "group": "OH", "length_ang": 1.822, "bond_order": 0.75, "charge": -0.85, "hydrogen_bonds_accepted": 1}, {"atoms": "Ge2–Ge3", "group": "GeH₃", "length_ang": 2.446, "bond_order": 0.94, "charge": 0.27}, {"atoms": "Ge2–Ge4", "group": "GeH₃", "length_ang": 2.444, "bond_order": 0.94, "charge": 0.28}, {"atoms": "Ge2–O6", "group": "OH", "length_ang": 1.846, "bond_order": 0.71, "charge": -0.84, "hydrogen_bonds_accepted": 1}]}], "barrier": {"at_25_C_kJ_per_mol": {"ωB97M-V": 167.1, "PBE0-D3(BJ)": 162.0, "r²SCAN-D4": 162.8, "LC-ωPBE-D3(BJ)": 177.2, "ωB97M-V in C-PCM": 174.5}, "range_over_the_methods_kJ_per_mol": 15.2, "that_range_as_percent_of_ωB97M-V's_barrier": 9, "by_ωB97M-V_it_runs": "from the separate reactants to saddle 1", "its_parts_by_ωB97M-V_kJ_per_mol": {"energy_in_a_vacuum": 145.8, "the_continuum": -23.6, "zero_point_energy": -0.9, "thermal_enthalpy": -0.5, "minus_T_times_entropy": 46.3}, "the_same_rise_by_the_structures'_B3LYP-D4_kJ_per_mol": 172.1}, "rates": [{"celsius": 25, "barrier_by_ωB97M-V_kJ_per_mol": 167.1, "log10_of_the_rate_per_second_in_pure_water": {"ωB97M-V": -16.5, "PBE0-D3(BJ)": -15.6, "r²SCAN-D4": -15.7, "LC-ωPBE-D3(BJ)": -18.3, "ωB97M-V in C-PCM": -17.8}}, {"celsius": 80, "barrier_by_ωB97M-V_kJ_per_mol": 176.2, "log10_of_the_rate_per_second_in_pure_water": {"ωB97M-V": -13.2, "PBE0-D3(BJ)": -12.4, "r²SCAN-D4": -12.5, "LC-ωPBE-D3(BJ)": -14.7, "ωB97M-V in C-PCM": -14.3}}, {"celsius": 160, "barrier_by_ωB97M-V_kJ_per_mol": 189.4, "log10_of_the_rate_per_second_in_pure_water": {"ωB97M-V": -9.9, "PBE0-D3(BJ)": -9.3, "r²SCAN-D4": -9.4, "LC-ωPBE-D3(BJ)": -11.1, "ωB97M-V in C-PCM": -10.8}}], "another_path": {"mechanism": "direct: no adduct of the new group was found to lie on the path", "points": ["the reactants' complex", {"point": "held point 1", "what": "No lower saddle was found for this part, in which Ge2–O6 forms, Ge2–Si5 breaks and H23 moves from O6 to O7. In its place this is the structure relaxed with Ge2–Si5 held apart, from which DFT falls to the bonded side when it's let go.", "force_left_on_that_bond_eV_per_ang": 0.02, "free_energy_at_25_C_kJ_per_mol": {"ωB97M-V": 167.7, "PBE0-D3(BJ)": 161.7, "r²SCAN-D4": 158.4, "LC-ωPBE-D3(BJ)": 177.9, "ωB97M-V in C-PCM": 185.1}, "energy_without_thermal_terms_by_ωB97M-V_kJ_per_mol": 126.5, "centre": "Ge2", "centre's_charge": 0.91, "centre's_neighbours": [{"atoms": "Ge2–Si5", "group": "SiH₃, which leaves", "length_ang": 3.909, "bond_order": 0.04, "charge": -0.3}, {"atoms": "Ge2–O1", "group": "OH", "length_ang": 1.828, "bond_order": 0.72, "charge": -0.85, "hydrogen_bonds_accepted": 1, "angle_from_the_leaving_atom": 58}, {"atoms": "Ge2–Ge3", "group": "GeH₃", "length_ang": 2.448, "bond_order": 0.93, "charge": 0.28, "angle_from_the_leaving_atom": 84}, {"atoms": "Ge2–Ge4", "group": "GeH₃", "length_ang": 2.452, "bond_order": 0.92, "charge": 0.24, "angle_from_the_leaving_atom": 84}, {"atoms": "Ge2–O6", "group": "OH", "length_ang": 1.857, "bond_order": 0.68, "charge": -0.81, "hydrogen_bonds_accepted": 1, "angle_from_the_leaving_atom": 153}], "other_imaginary_modes_counted_as_real_per_cm": ["17i"]}, {"point": "intermediate 1", "what": "an intermediate with the bond broken and a new group on the centre", "molecules": "Ge₃H₈O₂ + SiH₃⁻ + H₃O⁺ + 2 H₂O", "free_energy_at_25_C_kJ_per_mol": {"ωB97M-V": 158.7, "PBE0-D3(BJ)": 151.4, "r²SCAN-D4": 147.7, "LC-ωPBE-D3(BJ)": 169.0, "ωB97M-V in C-PCM": 170.3}, "energy_without_thermal_terms_by_ωB97M-V_kJ_per_mol": 116.6, "centre": "Ge2", "centre's_charge": 0.88, "centre's_neighbours": [{"atoms": "Ge2–Si5", "group": "SiH₃, which leaves", "length_ang": 4.289, "bond_order": 0, "charge": -0.25}, {"atoms": "Ge2–O1", "group": "OH", "length_ang": 1.84, "bond_order": 0.72, "charge": -0.82, "hydrogen_bonds_accepted": 1, "angle_from_the_leaving_atom": 45}, {"atoms": "Ge2–Ge3", "group": "GeH₃", "length_ang": 2.437, "bond_order": 0.95, "charge": 0.29, "angle_from_the_leaving_atom": 149}, {"atoms": "Ge2–Ge4", "group": "GeH₃", "length_ang": 2.446, "bond_order": 0.94, "charge": 0.28, "angle_from_the_leaving_atom": 75}, {"atoms": "Ge2–O9", "group": "OH", "length_ang": 1.847, "bond_order": 0.71, "charge": -0.83, "hydrogen_bonds_accepted": 1, "angle_from_the_leaving_atom": 89}]}, {"point": "saddle 2", "what": "Between the two ends of its descents, H10 moves from O1 to Si5 and H21 moves from O7 to O1.", "unstable_mode_per_cm": "704i", "that_mode_mostly_changes": ["O1–H21", "O7–H21"], "free_energy_at_25_C_kJ_per_mol": {"ωB97M-V": 152.7, "PBE0-D3(BJ)": 144.3, "r²SCAN-D4": 139.5, "LC-ωPBE-D3(BJ)": 161.3, "ωB97M-V in C-PCM": 163.8}, "energy_without_thermal_terms_by_ωB97M-V_kJ_per_mol": 120.1, "note": "By ωB97M-V, with the thermal terms, it lies under a neighbouring minimum, and so is no barrier from that side.", "centre": "Ge2", "centre's_charge": 0.88, "centre's_neighbours": [{"atoms": "Ge2–Si5", "group": "SiH₃, which leaves", "length_ang": 4.288, "bond_order": 0, "charge": -0.22}, {"atoms": "Ge2–O1", "group": "OH", "length_ang": 1.862, "bond_order": 0.67, "charge": -0.76, "hydrogen_bonds_accepted": 1, "angle_from_the_leaving_atom": 43}, {"atoms": "Ge2–Ge3", "group": "GeH₃", "length_ang": 2.438, "bond_order": 0.95, "charge": 0.3, "angle_from_the_leaving_atom": 147}, {"atoms": "Ge2–Ge4", "group": "GeH₃", "length_ang": 2.446, "bond_order": 0.94, "charge": 0.29, "angle_from_the_leaving_atom": 74}, {"atoms": "Ge2–O9", "group": "OH", "length_ang": 1.839, "bond_order": 0.73, "charge": -0.83, "hydrogen_bonds_accepted": 1, "angle_from_the_leaving_atom": 89}], "other_changing_bonds": [{"atoms": "O1–H10", "length_ang": 1.051, "bond_order": 0.62}, {"atoms": "O1–H21", "length_ang": 1.227, "bond_order": 0.41}, {"atoms": "Si5–H10", "length_ang": 2.144, "bond_order": 0.26}, {"atoms": "O7–H21", "length_ang": 1.194, "bond_order": 0.43}]}, "the products' complex"], "barrier_at_25_C_kJ_per_mol": {"ωB97M-V": 167.7, "PBE0-D3(BJ)": 161.7, "r²SCAN-D4": 158.4, "LC-ωPBE-D3(BJ)": 177.9, "ωB97M-V in C-PCM": 185.1}}, "net_reaction": {"about": "That bond's reaction with the neutral reagent, between separate molecules in the continuum with no explicit water, each at 1 mol/L but for water, which is pure. Against eight measured equilibria, ωB97M-V's net reactions are 28 kJ/mol (109%) too favourable for the four in which HF replaces a borate's OH, and 6 (47%) off on average for the rest.", "smiles": "O + [OH][Ge]([SiH3])([GeH3])[GeH3] >> [OH][Ge]([OH])([GeH3])[GeH3] + [SiH4]", "free_energy_at_25_C_kJ_per_mol": {"ωB97M-V": -29.4, "PBE0-D3(BJ)": -12.5, "r²SCAN-D4": -25.1, "LC-ωPBE-D3(BJ)": -19.5, "CCSD(T)": -21.5, "ωB97M-V in C-PCM": -27.8}, "energy_without_thermal_terms_by_ωB97M-V_kJ_per_mol": -11.5}, "other_saddles_or_held_points": {"about": "These are the structures' own B3LYP-D4 energies, with no thermal terms, above the reactants' complex. None is on the paths above.", "list": [{"between": ["the reactants' complex", "a side reaction's product"], "is_a_saddle": true, "energy_kJ_per_mol": 123.2, "changing_bonds_ang": ["O–Ge 1.96", "O–H 1.03", "Ge–O 2.39", "O–H 1.48", "O–H 1.53", "O–H 1.05"]}, {"between": ["the reactants' complex", "an adduct"], "is_a_saddle": true, "energy_kJ_per_mol": 128.5, "changing_bonds_ang": ["Ge–O 2.27", "O–H 1.42", "O–H 1.08", "O–H 1.08", "O–H 1.41"]}, {"between": ["the products' complex", "an intermediate with the bond broken and a new group on the centre"], "is_a_saddle": true, "energy_kJ_per_mol": 158.7, "changing_bonds_ang": ["Si–H 2.09", "O–H 1.21", "O–H 1.20", "O–H 1.08"]}, {"between": ["intermediate 1", "an adduct"], "is_a_saddle": true, "energy_kJ_per_mol": 163.4, "changing_bonds_ang": ["Ge–Si 3.48"]}, {"between": ["the reactants' complex", "an intermediate with the bond broken and a new group on the centre"], "is_a_saddle": true, "energy_kJ_per_mol": 164.9, "changing_bonds_ang": ["Ge–Si 3.25", "Ge–O 1.94"]}]}, "starts_in_the_search": 8446, "series": ["Ge(OH)–SiH₃, with SiH₃ or GeH₃ on the centre, in which what changes is the number of GeH₃ groups on the centre", "Ge(GeH₃)₂(OH)–SiH₃ with each etchant"], "structures_ang": {"the separate cluster": ["O 1.794 0.904 -0.881", "Ge 0.295 0.098 -0.149", "Si 0.774 -2.224 -0.500", "Ge 0.192 0.731 2.215", "Ge -1.657 0.904 -1.389", "H 1.744 1.869 -0.801", "H 2.038 -2.598 0.186", "H -0.338 -3.040 0.052", "H 0.911 -2.511 -1.952", "H 1.467 0.281 2.959", "H 0.060 2.263 2.347", "H -1.031 0.071 2.883", "H -1.790 2.432 -1.224", "H -2.940 0.237 -0.854", "H -1.519 0.582 -2.892"], "the reactants' complex": ["O -0.678 -1.236 0.390", "Ge -1.115 -0.095 -0.999", "Ge 0.151 1.984 -0.710", "Ge -0.495 -1.237 -3.072", "Si -3.473 0.205 -0.699", "O 1.801 0.898 3.094", "O 1.890 -2.071 -0.047", "O 3.192 0.149 0.869", "O -0.748 0.005 2.767", "H 0.245 -1.575 0.265", "H 0.152 2.425 0.767", "H -0.488 3.102 -1.560", "H 1.613 1.809 -1.173", "H 1.014 -1.560 -3.059", "H -1.278 -2.556 -3.231", "H -0.793 -0.332 -4.285", "H -4.175 -1.103 -0.780", "H -3.751 0.817 0.626", "H -3.994 1.102 -1.763", "H 0.863 0.587 3.002", "H 1.739 1.863 3.153", "H 1.960 -2.056 -1.014", "H 2.398 -1.275 0.258", "H 2.684 0.451 1.665", "H 3.038 0.838 0.203", "H -0.742 -0.491 1.901", "H -1.012 -0.647 3.433"], "saddle 1": ["O 2.043 0.150 0.514", "Ge 0.276 -0.047 1.021", "Ge -0.838 1.789 -0.138", "Ge 0.248 -0.633 3.393", "Si -2.904 -1.000 1.249", "O 0.059 -1.724 0.034", "O 2.871 1.633 -1.575", "O 0.993 0.811 -3.354", "O 0.629 -1.683 -2.433", "H 2.652 -0.447 0.976", "H -1.974 2.294 0.766", "H -1.407 1.259 -1.463", "H 0.170 2.923 -0.406", "H -0.068 -2.132 3.527", "H 1.635 -0.328 3.992", "H -0.829 0.210 4.090", "H -3.943 -0.508 0.256", "H -3.608 -2.259 1.727", "H -3.246 -0.090 2.413", "H -0.923 -1.854 0.165", "H -0.064 -2.101 -2.967", "H 2.601 1.113 -0.774", "H 2.780 2.561 -1.315", "H 1.666 1.182 -2.724", "H 0.187 1.323 -3.188", "H 0.268 -1.687 -0.989", "H 0.729 -0.756 -2.794"], "the products' complex": ["O 1.019 0.828 -0.028", "Ge -0.787 0.843 0.213", "Ge -1.580 -1.304 1.077", "Ge -1.672 1.886 -1.811", "Si 0.740 -2.518 -2.209", "O -1.042 1.972 1.651", "O 0.535 1.116 3.719", "O 2.115 -0.475 2.134", "O 1.967 0.929 -2.587", "H 1.477 0.320 0.689", "H -1.680 -2.315 -0.079", "H -0.602 -1.836 2.139", "H -2.973 -1.109 1.703", "H -3.210 1.889 -1.749", "H -1.154 3.333 -1.897", "H -1.204 1.090 -3.042", "H 1.802 -2.525 -3.245", "H 1.333 -2.212 -0.886", "H 0.101 -3.858 -2.160", "H -0.078 1.463 3.023", "H -0.882 2.901 1.418", "H -0.035 0.645 4.345", "H 1.162 0.901 -3.124", "H -0.282 -1.500 -2.547", "H 1.730 -1.365 2.131", "H 1.561 0.033 2.779", "H 1.638 0.869 -1.657"], "held point 1": ["O 1.143 1.316 -0.245", "Ge 0.714 -0.111 0.813", "Ge 1.711 0.101 3.039", "Ge -1.655 -0.666 0.516", "Si -0.633 3.488 1.533", "O 1.708 -1.345 -0.154", "O 0.817 -1.572 -2.538", "O -1.365 -2.974 -2.558", "O 0.305 0.907 -2.756", "H 0.672 2.101 0.180", "H 3.054 0.845 2.921", "H 1.945 -1.306 3.623", "H 0.752 0.886 3.949", "H -2.152 -0.074 -0.816", "H -1.822 -2.200 0.483", "H -2.482 -0.092 1.680", "H 0.016 4.550 2.419", "H -1.685 4.395 0.895", "H -1.537 2.883 2.604", "H 1.817 -2.185 0.321", "H 0.582 1.153 -1.827", "H -0.034 -2.131 -2.539", "H 1.194 -1.572 -1.580", "H -1.764 -2.995 -1.672", "H -1.211 -3.905 -2.786", "H 0.556 -0.581 -2.709", "H -0.648 1.084 -2.795"], "intermediate 1": ["O 0.801 -0.565 -0.516", "Ge 0.951 -0.386 1.309", "Ge 3.065 0.782 1.639", "Ge 0.338 -2.510 2.356", "Si -1.902 -2.172 -1.350", "O -1.648 1.003 -3.235", "O 0.458 1.560 -1.810", "O -0.208 3.048 0.172", "O -0.316 0.877 1.763", "H -0.006 -1.144 -0.771", "H 4.212 -0.092 1.105", "H 3.272 1.055 3.138", "H 3.015 2.112 0.865", "H 0.896 -3.667 1.512", "H -1.196 -2.604 2.439", "H 0.938 -2.562 3.774", "H -2.059 -3.541 -2.001", "H -3.049 -2.292 -0.353", "H -2.694 -1.393 -2.413", "H -2.380 1.630 -3.115", "H 0.642 0.663 -1.288", "H -0.374 1.389 -2.370", "H 0.205 2.233 -1.077", "H -0.268 2.309 0.836", "H -1.994 0.146 -2.907", "H 0.511 3.620 0.483", "H -1.209 0.500 1.815"], "saddle 2": ["O 0.710 -0.532 -0.498", "Ge 0.931 -0.363 1.344", "Ge 3.053 0.810 1.598", "Ge 0.357 -2.533 2.317", "Si -1.931 -2.125 -1.319", "O -1.606 0.978 -3.311", "O 0.512 1.515 -1.775", "O -0.217 3.083 0.222", "O -0.331 0.886 1.825", "H -0.126 -1.114 -0.756", "H 4.173 -0.063 1.010", "H 3.311 1.064 3.093", "H 2.965 2.145 0.840", "H 0.928 -3.643 1.419", "H -1.174 -2.647 2.407", "H 0.976 -2.619 3.723", "H -2.030 -3.545 -1.856", "H -3.096 -2.178 -0.342", "H -2.683 -1.440 -2.466", "H -2.337 1.609 -3.221", "H 0.632 0.504 -1.151", "H -0.289 1.376 -2.360", "H 0.249 2.199 -1.085", "H -0.283 2.342 0.878", "H -1.966 0.131 -2.978", "H 0.494 3.653 0.551", "H -1.222 0.507 1.890"]}, "run_times": ["search by a learned potential (OrbMol-v2) plus a model of solvation (27 atoms): 713 s on 32 vCPUs (AMD EPYC).", "convergence of saddles, with the descents to their ends, by B3LYP-D4 in C-PCM water, in PySCF, 8 runs (27 atoms): 817 to 1,707 s each on 8 vCPUs (AMD EPYC, Intel Xeon).", "relaxation of the lowest candidates by B3LYP-D4 in C-PCM water, in PySCF, 4 runs (15 to 27 atoms): 194 to 741 s each on 8 vCPUs (AMD EPYC, Intel Xeon).", "vibrations by B3LYP-D4 in C-PCM water, in PySCF, 6 runs (27 atoms): 576 to 1,009 s each on 32 vCPUs (AMD EPYC, Intel Xeon).", "def2-TZVPD single points in PySCF, in four functionals in SMD water, and in ωB97M-V also in C-PCM and a vacuum, 14 runs (3 to 27 atoms): 18 to 1,668 s each on 4 vCPUs (AMD EPYC, Intel Xeon).", "search by a learned potential (OrbMol-v2) plus a model of solvation, 3 runs (12 to 15 atoms): 85 to 287 s each on 16 vCPUs (AMD EPYC, Intel Xeon).", "vibrations by B3LYP-D4 in C-PCM water, in PySCF, 2 runs (13 to 15 atoms): 180 to 209 s each on 16 vCPUs (Intel Xeon).", "relaxation of the lowest candidates by B3LYP-D4 in C-PCM water, in PySCF, 4 runs (3 to 13 atoms): 15 to 264 s each on 4 vCPUs (AMD EPYC).", "vibrations by B3LYP-D4 in C-PCM water, in PySCF, 3 runs (3 to 12 atoms): 7 to 235 s each on 4 vCPUs (AMD EPYC, Intel Xeon).", "search by a learned potential (OrbMol-v2) plus a model of solvation, 2 runs (3 to 5 atoms): 10 to 16 s each on 4 vCPUs (AMD EPYC)."]}